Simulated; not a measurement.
{"material": "amorphous SiO₂/largely crystalline HfO₂ with an oxide layer of 50% Mg and 50% Y", "family": "dipole layers between amorphous silica and largely crystalline hafnia", "design": {"dopant": "Mg", "codopant": "Y", "share": 50}, "added_cations_1e14_per_cm2": {"Mg": 3.63, "Y": 3.63}, "method": "Learned potentials made this structure. NEP89 quenched the two films, and PET-MAD relaxed them, and then, with every mass set to 25 u, melted the middle of the stack at 5000 K, held it at 3200 K for 4.5 ps, cooled it to 1400 K in 9 ps and then to 100 K, and relaxed it. r²SCAN at 500 eV (PAW, Γ point, dipole correction) then relaxed it for up to 12 steps, towards 0.12 eV/Å. Atoms tagged 0 stayed where the potentials put them, and those tagged 2 moved as one body. The undoped stacks' and crystalline oxides' values were calculated beforehand in the DFT code, with the same PAW files. A threshold shift is the vacuum step of a blank, which is the same stack with a layer of HfO₂, less this stack's.", "check_against_measurements": "This method missed its check: for six elements, differences between mean shifts were 0.32 V off, where 0.25 was allowed and predicting no change gives 0.44. That supports a large change's direction, and not its size. The other quantities are unchecked. Measured with Y alone, in other stacks: −0.14 V for 0.1 nm of its oxide, and −0.22 V for 0.7 nm (Zheng et al., IEEE Transactions on Electron Devices, 2022).", "limits": "There is no silicon channel, gate metal or fixed charge, and the layer was put at the interface by hand. The potentials have no explicit long-range electrostatics. PET-MAD's energies favour large dipoles more than r²SCAN's do, so it probably exaggerates differences between layers. The slab's free faces can set its gap. The melt's height is fixed by an assumed volume for each oxide, which the added thickness mostly repeats.", "note": "This is one small glass. Its step scatters from glass to glass by 0.6 to 1.2 V, depending on the layer, so only the mean of many is a prediction. A state's shares are as the DFT code divides it among the atoms, and another division would give other shares.", "zero_of_the_shifts": "The blank only adds HfO₂ to HfO₂, which should shift nothing, yet its vacuum step lies 0.26 ± 0.05 V from that of the stack with no layer, for an unknown cause. So the zero of these shifts is unsure by about that much, and those from the blank were mostly more negative than the measured ones.", "threshold_shift_of_all_cells_V": {"mean": -0.422, "standard_error": 0.072, "cells": 128, "mean_from_the_stack_with_no_layer": -0.158}, "r2SCAN": {"vacuum_step_hafnia_less_silica_eV": -2.968, "slab_gap_eV": 3.247, "highest_filled_state_shares": {"O": 0.95, "Si": 0.04, "Hf": 0.0, "Y": 0.0, "Mg": 0.01}, "lowest_empty_state_shares": {"O": 0.39, "Si": 0.0, "Hf": 0.61, "Y": 0.0, "Mg": 0.0}, "threshold_shift_V": 1.672, "largest_force_left_eV_per_angstrom": 0.109, "dopants": {"Mg": {"effective_coordination_number": 4.01, "oxygen_bond_angstrom": 1.986, "share_of_its_oxygens_on_Si": 0.6, "share_of_its_oxygens_on_Hf": 0.53}, "Y": {"effective_coordination_number": 5.44, "oxygen_bond_angstrom": 2.278, "share_of_its_oxygens_on_Si": 0.61, "share_of_its_oxygens_on_Hf": 0.52}}, "Si_O_Si_bridges": 39, "oxygens_on_one_Si": 18, "O_O_bonds": 0}, "structure_from_the_learned_potentials": {"cell_angstrom": [10.5, 10.5, 29.0], "elements": "O O Si O O O O Si O O O Si O O O Si O Si Si O O O O O O O Si O Si Si O O O Si O O Si O Si O Si O O O O Si O O Si O Si O O O O Si O O Si O O Si Si O O Si Si O Si Si O O O O Hf O O O O O O O O O Hf Hf O Hf Hf O O Hf O Hf O O O Hf O Hf Hf O O O O O O Hf Hf O O O Hf Hf O O Hf O Hf O O Hf O O O Hf O O O O Hf Hf O Hf O O O Hf O O O O Hf Hf O Y O Mg Mg O O O O Mg Y O Mg O O O Y Y", "tags": "100010011000011001001011001001101010111110011001111100111000010011110011221211122212221211122112112121212221221112121211222212211112221121112121111111111111111111", "positions_angstrom": [[6.465, 9.002, 10.082], [10.329, 9.98, 5.644], [3.38, 1.358, 6.347], [6.757, 5.049, 8.541], [0.364, 9.143, 10.312], [6.169, 8.656, 5.843], [4.841, 9.188, 8.026], [4.691, 1.86, 13.87], [8.261, 3.067, 12.954], [3.032, 5.545, 5.418], [8.821, 7.913, 5.72], [7.364, 7.682, 6.387], [7.902, 3.769, 6.572], [8.753, 7.635, 10.464], [8.152, 6.701, 14.89], [0.332, 0.782, 6.462], [10.494, 8.426, 7.752], [4.34, 2.031, 9.28], [10.331, 9.633, 8.841], [9.469, 2.91, 8.568], [9.043, 4.497, 10.813], [4.723, 3.605, 9.168], [5.038, 5.862, 10.481], [5.573, 0.94, 9.343], [10.488, 4.592, 6.864], [1.016, 7.548, 5.453], [10.128, 3.577, 9.925], [3.54, 8.05, 6.081], [9.413, 3.357, 7.007], [7.864, 4.178, 11.862], [0.756, 4.568, 13.278], [0.295, 0.471, 8.065], [0.136, 2.425, 10.851], [10.304, 8.426, 6.122], [6.26, 1.493, 14.243], [1.853, 0.997, 6.026], [3.366, 0.424, 11.509], [9.414, 9.023, 12.654], [6.962, 5.718, 14.457], [0.803, 6.708, 14.715], [0.099, 0.896, 15.151], [9.912, 2.078, 6.14], [6.963, 6.157, 6.083], [6.536, 3.822, 10.974], [0.781, 4.621, 9.337], [3.625, 4.202, 6.185], [1.872, 6.428, 7.584], [4.031, 1.474, 15.356], [7.846, 8.519, 9.408], [4.009, 9.747, 10.559], [5.782, 4.663, 9.753], [2.056, 3.746, 15.564], [3.558, 1.579, 7.954], [3.666, 2.724, 5.495], [6.996, 4.358, 15.351], [5.216, 9.836, 9.478], [4.367, 0.75, 12.765], [4.324, 0.111, 5.88], [2.386, 6.914, 6.1], [5.187, 4.408, 6.552], [7.48, 7.823, 7.986], [10.009, 8.194, 11.404], [4.714, 9.126, 6.424], [2.556, 3.998, 7.408], [1.966, 0.056, 12.099], [1.204, 6.166, 13.23], [0.733, 3.58, 14.56], [3.418, 1.806, 10.592], [6.7, 4.818, 6.929], [1.29, 4.928, 7.82], [0.485, 6.982, 12.015], [8.727, 9.843, 9.074], [6.434, 5.734, 23.517], [1.184, 8.488, 21.757], [2.77, 2.06, 16.909], [1.175, 5.76, 21.565], [0.566, 5.423, 17.584], [0.631, 1.617, 16.486], [8.263, 9.904, 18.004], [4.688, 8.49, 21.745], [4.686, 0.515, 21.56], [6.434, 0.484, 23.513], [9.851, 3.864, 15.443], [2.931, 5.736, 23.511], [9.936, 9.608, 22.054], [8.182, 1.771, 23.15], [2.894, 4.656, 19.913], [8.182, 7.02, 23.147], [1.162, 0.515, 19.23], [4.435, 2.285, 18.148], [1.725, 2.39, 18.661], [4.684, 1.773, 23.143], [4.682, 3.239, 21.754], [4.88, 0.76, 19.441], [6.33, 4.85, 19.773], [9.933, 8.173, 23.582], [4.706, 4.912, 17.522], [8.191, 0.708, 19.527], [6.431, 8.175, 23.569], [4.448, 5.838, 19.348], [4.683, 7.025, 23.138], [6.42, 9.869, 19.867], [6.431, 2.925, 23.578], [3.062, 10.111, 19.885], [1.179, 3.236, 21.754], [9.931, 5.731, 23.517], [8.19, 8.485, 21.756], [9.683, 8.445, 18.414], [9.929, 4.355, 22.047], [9.93, 2.923, 23.574], [7.822, 7.249, 18.386], [8.156, 4.27, 17.97], [8.325, 5.615, 19.458], [2.93, 4.356, 22.047], [9.905, 9.85, 19.978], [2.937, 8.174, 23.568], [3.205, 8.768, 18.079], [9.937, 0.482, 23.526], [6.237, 3.458, 17.909], [2.702, 7.112, 19.24], [2.931, 2.924, 23.574], [2.936, 9.607, 22.043], [8.189, 0.509, 21.569], [4.685, 5.76, 21.561], [2.958, 7.766, 16.364], [1.182, 1.771, 23.146], [2.938, 0.483, 23.511], [1.086, 9.061, 18.225], [2.561, 0.228, 17.509], [6.598, 2.002, 19.446], [7.815, 2.583, 14.834], [6.434, 4.356, 22.048], [8.18, 3.232, 21.754], [1.18, 7.022, 23.146], [9.998, 4.44, 19.914], [9.817, 1.645, 19.046], [8.181, 5.759, 21.565], [1.175, 5.789, 19.447], [6.729, 9.226, 15.899], [8.969, 0.874, 15.056], [1.179, 0.513, 21.565], [2.84, 6.114, 13.31], [6.44, 9.608, 22.043], [6.556, 8.751, 17.806], [4.994, 7.606, 18.46], [10.257, 3.339, 17.761], [5.389, 6.195, 14.484], [9.826, 6.01, 15.887], [1.169, 8.341, 15.79], [0.496, 9.887, 14.912], [9.816, 7.972, 16.477], [0.602, 2.005, 13.979], [6.928, 2.045, 16.708], [5.765, 0.518, 15.996], [3.469, 5.795, 15.574], [4.432, 3.39, 13.499], [0.466, 1.108, 12.062], [7.159, 5.388, 12.82], [9.994, 6.966, 19.703], [4.976, 10.109, 17.747], [4.706, 5.255, 12.468], [8.712, 8.938, 14.737]]}, "structure_after_r2SCAN": {"cell_angstrom": [10.5, 10.5, 29.0], "elements": "O O Si O O O O Si O O O Si O O O Si O Si Si O O O O O O O Si O Si Si O O O Si O O Si O Si O Si O O O O Si O O Si O Si O O O O Si O O Si O O Si Si O O Si Si O Si Si O O O O Hf O O O O O O O O O Hf Hf O Hf Hf O O Hf O Hf O O O Hf O Hf Hf O O O O O O Hf Hf O O O Hf Hf O O Hf O Hf O O Hf O O O Hf O O O O Hf Hf O Hf O O O Hf O O O O Hf Hf O Y O Mg Mg O O O O Mg Y O Mg O O O Y Y", "tags": "100010011000011001001011001001101010111110011001111100111000010011110011221211122212221211122112112121212221221112121211222212211112221121112121111111111111111111", "positions_angstrom": [[6.474, 9.013, 10.084], [10.329, 9.98, 5.644], [3.38, 1.358, 6.347], [6.757, 5.049, 8.541], [0.412, 9.254, 10.304], [6.169, 8.656, 5.843], [4.841, 9.188, 8.026], [4.848, 2.12, 13.665], [8.363, 3.334, 12.858], [3.032, 5.545, 5.418], [8.821, 7.913, 5.72], [7.364, 7.682, 6.387], [7.902, 3.769, 6.572], [8.783, 7.7, 10.462], [8.261, 6.975, 14.816], [0.332, 0.782, 6.462], [10.494, 8.426, 7.752], [4.334, 2.036, 9.268], [10.331, 9.633, 8.841], [9.469, 2.91, 8.568], [9.039, 4.644, 10.667], [4.723, 3.605, 9.168], [4.942, 5.978, 10.298], [5.569, 0.949, 9.361], [10.488, 4.592, 6.864], [1.016, 7.548, 5.453], [10.124, 3.622, 9.9], [3.54, 8.05, 6.081], [9.413, 3.357, 7.007], [7.902, 4.406, 11.765], [0.915, 4.807, 13.105], [0.295, 0.471, 8.065], [0.074, 2.504, 10.897], [10.304, 8.426, 6.122], [6.421, 1.808, 14.076], [1.853, 0.997, 6.026], [3.439, 0.464, 11.512], [9.455, 9.228, 12.565], [7.066, 5.997, 14.379], [1.028, 6.925, 14.613], [0.242, 1.185, 15.049], [9.912, 2.078, 6.14], [6.963, 6.157, 6.083], [6.495, 4.063, 11.005], [0.813, 4.624, 9.339], [3.625, 4.202, 6.185], [1.872, 6.428, 7.584], [4.189, 1.792, 15.168], [7.848, 8.54, 9.389], [4.044, 9.749, 10.589], [5.718, 4.733, 9.694], [2.18, 4.041, 15.403], [3.558, 1.579, 7.954], [3.666, 2.724, 5.495], [7.078, 4.638, 15.304], [5.22, 9.84, 9.472], [4.524, 0.91, 12.665], [4.324, 0.111, 5.88], [2.386, 6.914, 6.1], [5.187, 4.408, 6.552], [7.48, 7.823, 7.986], [10.029, 8.326, 11.36], [4.714, 9.126, 6.424], [2.556, 3.998, 7.408], [2.081, 0.093, 12.197], [1.357, 6.393, 13.1], [0.874, 3.839, 14.387], [3.368, 1.798, 10.546], [6.7, 4.818, 6.929], [1.29, 4.928, 7.82], [0.534, 7.165, 11.953], [8.729, 9.859, 9.062], [6.648, 6.221, 23.277], [1.398, 8.975, 21.516], [2.98, 2.474, 16.686], [1.39, 6.247, 21.325], [0.826, 5.801, 17.345], [0.77, 1.883, 16.4], [8.471, 10.345, 17.765], [4.902, 8.977, 21.505], [4.9, 1.002, 21.32], [6.648, 0.971, 23.272], [9.997, 4.151, 15.271], [3.145, 6.222, 23.271], [10.15, 10.095, 21.814], [8.396, 2.258, 22.909], [3.113, 5.092, 19.692], [8.397, 7.506, 22.907], [1.366, 0.956, 18.979], [4.644, 2.754, 17.885], [1.943, 2.826, 18.453], [4.898, 2.259, 22.903], [4.896, 3.725, 21.514], [5.073, 1.241, 19.193], [6.542, 5.297, 19.528], [10.148, 8.659, 23.341], [4.882, 5.369, 17.288], [8.383, 1.176, 19.272], [6.646, 8.662, 23.328], [4.66, 6.271, 19.108], [4.898, 7.512, 22.898], [6.629, 10.34, 19.644], [6.646, 3.412, 23.338], [3.263, 10.553, 19.677], [1.394, 3.722, 21.514], [10.145, 6.218, 23.277], [8.404, 8.972, 21.516], [9.883, 8.885, 18.199], [10.143, 4.841, 21.807], [10.144, 3.41, 23.334], [8.011, 7.694, 18.218], [8.39, 4.714, 17.728], [8.536, 6.046, 19.22], [3.144, 4.843, 21.807], [10.106, 10.301, 19.745], [3.151, 8.661, 23.328], [3.398, 9.202, 17.86], [10.151, 0.969, 23.286], [6.457, 3.916, 17.595], [2.897, 7.536, 19.0], [3.145, 3.411, 23.334], [3.151, 10.094, 21.803], [8.403, 0.996, 21.329], [4.899, 6.246, 21.321], [3.14, 8.201, 16.16], [1.396, 2.258, 22.906], [3.152, 0.97, 23.27], [1.281, 9.49, 17.986], [2.792, 0.661, 17.337], [6.792, 2.469, 19.206], [7.983, 2.865, 14.714], [6.648, 4.843, 21.808], [8.394, 3.718, 21.514], [1.395, 7.508, 22.905], [10.217, 4.885, 19.686], [10.018, 2.123, 18.902], [8.395, 6.246, 21.325], [1.399, 6.207, 19.206], [6.864, 9.564, 15.736], [9.114, 1.175, 14.939], [1.393, 1.0, 21.325], [2.985, 6.396, 13.152], [6.654, 10.094, 21.803], [6.747, 9.186, 17.657], [5.188, 8.058, 18.3], [10.491, 3.74, 17.565], [5.509, 6.493, 14.381], [9.976, 6.328, 15.74], [1.329, 8.652, 15.574], [0.611, 10.185, 14.744], [9.998, 8.285, 16.302], [0.769, 2.258, 13.872], [7.11, 2.343, 16.571], [5.913, 0.85, 15.799], [3.551, 6.208, 15.408], [4.555, 3.629, 13.256], [0.573, 1.137, 11.987], [7.286, 5.647, 12.75], [10.221, 7.39, 19.445], [5.173, 10.547, 17.549], [4.843, 5.548, 12.331], [8.811, 9.249, 14.619]]}, "run_times": ["melt and quench of 2 cells with the learned potential PET-MAD, 64 runs (162 atoms): 3,751 to 5,517 s each on 4 vCPUs (AMD EPYC).", "r²SCAN relaxation, 128 runs (162 atoms): 134 to 1,151 s each on 16 vCPUs (AMD EPYC, Intel Xeon).", "HSE06 single point, 4 runs (162 atoms): 426 to 586 s each on 16 vCPUs (AMD EPYC)."]}